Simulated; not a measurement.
{"formula": "YPtBi", "space_group": "F-43m", "property": "Bader charges", "method": {"name": "r²SCAN+rVV10, with Bader's analysis of the density", "program": "our DFT code", "known_error": "In our tests on over 100 crystals, our DFT code's and VASP's mean charges of an element differed by 0.01 e in the median, and by about 0.3 e at most, in perchlorates, where our DFT code's match a calculation with all the electrons."}, "notes": ["A Bader charge is not an oxidation state: in a salt it's usually smaller, and in an alloy it also counts how the atoms share the space.", "Our own script averages the atoms' charges, and gives any maximum of the density on a bond between two like atoms of a non-metal or metalloid to those atoms.", "Electrons between the atoms, as in an electride, count as an atom's unless the density has a maximum there.", "The values leave out spin–orbit coupling."], "caution": "The crystal's structure or ground state is in some doubt; see the notes after the results.", "values": {"mean_charges_e": {"Y": 1.75, "Pt": -1.55, "Bi": -0.2}, "mean_basin_volumes_Å3": {"Y": 15.9, "Pt": 28.0, "Bi": 30.5}}, "structure": {"cell": {"a": 6.675}, "sites": [["Y", "4a", 0, 0, 0], ["Pt", "4c", 0.25, 0.25, 0.25], ["Bi", "4b", 0.5, 0.5, 0.5]], "relaxed_in": "r²SCAN+rVV10", "starting_structure": "a calculated one from the Materials Project"}, "ground_state": {"method": "r²SCAN+rVV10", "program": "our DFT code", "energy_above_hull_meV_per_atom": 0, "magnetic_order": "none"}, "notes_on_the_results": {"notes": ["The remaining notes are on the crystal's structure and ground state.", "The ground state's bands, in r²SCAN+rVV10, touch or overlap only slightly, and that functional can close a real gap."]}, "run_times": {"this_property": ["Our DFT code, r²SCAN+rVV10 single point with Bader charges (3 atoms, 14×14×14 k-mesh): 11 s on 4 vCPUs (AMD EPYC)."]}}